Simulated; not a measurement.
{"molecule": "Si(tBu)F3", "what": "The cross section and rate for the ionisation of (tert-butyl)trifluorosilane by electrons, with its polarisability, in the gas", "formula": "C4H9F3Si", "ligands": {"tBu": "tert-butyl"}, "about": "Each species is calculated as one molecule in vacuum, in its lowest form found. Molecules are chosen to fill series, and some have never been made.", "series": ["The ions of SiF3X, in the gas", "The ions of Si(tBu)X3, in the gas"], "method": {"structure": "The lowest form found of the neutral, a singlet, from starts that the learned potential OrbMol-v2 proposed. It was relaxed in ωB97X-D3(BJ), in PySCF.", "cross_section": "The binary-encounter-Bethe (BEB) model of Kim and Rudd (Phys. Rev. A 50, 3954), a formula with no fitted constant, on the binding and kinetic energies of Hartree–Fock orbitals from PySCF 2.15.1. Those are in def2-TZVP. The level with the largest share (98%) of the orbital that ωB97X-D3(BJ)'s ion lacks is moved to ωB97M-V's vertical ionisation energy, as is any that lies above that, and the others keep Hartree–Fock's energies, which are often too deep. The rates depend strongly on those levels, so they're rougher than the peak. It's the total over all the ions that a collision gives, but leaves out excitation followed by autoionisation. Orbitals of like energies are listed together. Atoms beyond Ne have that basis uncontracted, and SBKJC core potentials, after Huo and Kim (Chem. Phys. Lett. 319, 576). Ionisation from those cores is left out.", "on_G₀W₀'s_levels": "The same sum, on ωB97X-D3(BJ)'s orbitals in that basis, with their binding energies from PySCF's G₀W₀ (density-fitted, by analytic continuation), and with no level moved. Each estimates a band of the photoelectron spectrum, without spin–orbit coupling, though beyond about 20 eV a real band often breaks up into satellites. Levels that DFT puts deeper than 40 eV only keep DFT's energies, and are marked so. A level's make-up is Löwdin's, in the free atoms' orbitals.", "dipole_and_polarisability": "ωB97M-V without its VV10 term, in PySCF, with all electrons in x2c-TZVPPall and diffuse functions. The polarisability is the electronic part alone, from the dipole in small static fields."}, "checks_against_measurements": ["On 13 measured peak cross sections of main-group molecules (etchants, CO2 and halides of Si, Ga, Ge and Sn), BEB on Hartree–Fock's levels is off by a mean of 1.54 Å² (20.6%), and it misses the limits that were set beforehand (20% in values, 50% in their differences, and 85% of those with the right sign). Its mean signed error is -9.8%, and its largest is 3.71 Å². Its differences between related molecules are 38% off, and 10 of the 11 that are clearly not zero have the right sign. On those 13, BEB on G₀W₀'s levels is off by 22.7%, and misses the limits too. On 7 more (alcohols, oxides of nitrogen and C2H2), which are too few to judge, the two are off by 12.5% and 20.6%, or 16.1% and 19.5% with a rough value for SiMe4.", "The rates, and the cross sections away from the peak, aren't checked.", "On 240 measured photoelectron bands up to 20 eV, of 50 small closed-shell molecules with no metal (matched in order), G₀W₀ is off by a mean of 0.24 eV (1.6%) and at most 1.0 eV, which passes the limit of 3% that was set beforehand. On 58 measured first bands of closed shells, many with heavy atoms, G₀W₀ is off by a mean of 0.15 eV (1.3%) and at most 0.5 eV, which passes the limit of 3% that was set beforehand. Radicals' aren't checked.", "On 16 measured polarisabilities (of hydrides, halides, three metallocenes and OsO4), ωB97M-V is off by a mean of 0.31 Å³ (3.6%), which passes the limit of 6% that was set beforehand, as do its trends. It had no case like this one, so this counts as unchecked."], "vertical_ionisation_energy_eV": {"ωB97M-V": 10.91, "PBE0-D3(BJ)": 10.7, "r²SCAN-D4": 10.47, "B2GP-PLYP-D3(BJ)": 10.95, "CCSD(T)": 11.1}, "Hartree–Fock_orbitals_[binding_eV,kinetic_eV,electrons]": [[12.0, 35.6, 2, "moved to the ionisation energy"], [13.3, 33.9, 4], [14.5, 28.6, 2], [15.1, 27.8, 4], [16.6, 29.9, 4], [17.2, 36.4, 2], [17.5, 88.1, 2], [18.0, 82.7, 4], [18.7, 80.2, 4], [19.3, 63.6, 2], [20.1, 77.1, 4], [20.9, 49.0, 2], [22.6, 55.6, 2], [25.8, 34.7, 4], [30.1, 34.1, 2], [43.7, 102.5, 6], [305.8, 435.9, 8], [715.8, 1013.4, 6]], "BEB_cross_section_Å²": {"12 eV": 0.11, "15 eV": 0.672, "20 eV": 3.01, "30 eV": 7.91, "50 eV": 12.7, "70 eV": 14.3, "100 eV": 14.5, "200 eV": 12.3, "500 eV": 7.59, "1000 eV": 4.7}, "its_peak": {"eV": 90, "Å²": 14.6}, "BEB_rate_coefficient_for_Maxwellian_electrons_m³_per_s": {"kT = 2 eV": {"value": 1.1e-16, "with_the_methods'_highest_and_lowest_ionisation_energies": [1e-16, 1.3e-16]}, "kT = 3 eV": {"value": 1.3e-15, "with_the_methods'_highest_and_lowest_ionisation_energies": [1.2e-15, 1.4e-15]}, "kT = 5 eV": {"value": 1.1e-14, "with_the_methods'_highest_and_lowest_ionisation_energies": [1.1e-14, 1.2e-14]}, "kT = 10 eV": {"value": 7.6e-14, "with_the_methods'_highest_and_lowest_ionisation_energies": [7.5e-14, 7.7e-14]}}, "on_G₀W₀'s_levels": {"G₀W₀_levels_[binding_eV,kinetic_eV,electrons,make-up]": [[11.3, 38.7, 2, "55% C 2p, 21% H 1s"], [12.5, 34.6, 4, "74% C 2p, 23% H 1s"], [13.7, 29.9, 2, "56% C 2p, 41% H 1s"], [14.2, 32.1, 4, "57% C 2p, 34% H 1s"], [15.4, 89.6, 2, "99% F 2p"], [15.5, 67.9, 4, "67% F 2p, 21% C 2p"], [16.0, 55.9, 6, "49% F 2p, 33% C 2p"], [16.5, 67.7, 4, "75% F 2p"], [17.3, 46.5, 2, "39% F 2p, 37% C 2p"], [18.0, 77.0, 4, "88% F 2p"], [18.9, 55.4, 2, "42% F 2p"], [20.2, 47.3, 2, "34% F 2p, 21% C 2p"], [22.9, 35.5, 4, "48% C 2s, 33% H 1s"], [26.0, 34.9, 2, "64% C 2s"], [37.5, 105.7, 4, "88% F 2s"], [38.3, 96.9, 2, "82% F 2s"], [279.9, 435.5, 8, "99% C 1s", "DFT's"], [674.0, 1012.8, 6, "100% F 1s", "DFT's"]], "BEB_cross_section_Å²": {"12 eV": 0.0636, "15 eV": 0.879, "20 eV": 3.9, "30 eV": 9.39, "50 eV": 14.5, "70 eV": 16.1, "100 eV": 16.3, "200 eV": 13.7, "500 eV": 8.43, "1000 eV": 5.21}, "its_peak": {"eV": 88, "Å²": 16.4}, "BEB_rate_coefficient_for_Maxwellian_electrons_m³_per_s": {"kT = 2 eV": 1.3e-16, "kT = 3 eV": 1.6e-15, "kT = 5 eV": 1.4e-14, "kT = 10 eV": 9e-14}, "agreement": "Its first level, at 11.27 eV, is 3% above ωB97M-V's vertical ionisation energy. Its peak is 13% above that on Hartree–Fock's levels, and its rate at kT = 3 eV is 24% above theirs."}, "in_ωB97M-V": {"dipole_moment_D": 2.57, "mean_polarisability_Å³": 10.7}, "atoms_in_ωB97X-D3(BJ)_Å": "Si 0.000 0.000 0.000; C 1.962 -1.105 1.589; C 1.516 0.255 1.022; C 1.178 1.225 2.168; C 2.621 0.848 0.130; H 2.867 -0.974 2.206; H 2.204 -1.821 0.787; H 1.184 -1.556 2.225; H 0.849 2.205 1.788; H 2.072 1.390 2.794; H 0.382 0.827 2.817; H 3.536 1.009 0.726; H 2.324 1.819 -0.296; H 2.878 0.175 -0.704; F -1.190 -0.614 0.852; F -0.532 1.360 -0.621; F 0.261 -0.991 -1.212", "run_times": ["ωB97X-D3(BJ) relaxations of a neutral species, with its vibrations, and its single points in four functionals and with spin–orbit coupling, and its ions at that structure, its Hartree–Fock orbitals and its dipole in small fields, in PySCF (17 atoms): 643 s on 8 vCPUs (AMD EPYC).", "ωB97X-D3(BJ) single points of a neutral and its cation, with the neutral's Hartree–Fock orbitals and G0W0 levels, in PySCF (17 atoms): 66 s on 8 vCPUs (AMD EPYC)."]}